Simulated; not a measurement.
{"formula": "Rb3BaMg2Cl9", "space_group": "P-3m1", "property": "electric field gradients and quadrupole couplings", "method": {"name": "r²SCAN+rVV10", "program": "dft", "known_error": "In our tests on 74 crystals, 83 quadrupole couplings of various elements lay typically 10% from the measured ones, and within 25% four times in five, though small ones can be far off."}, "notes": ["The gradients are for atoms at rest. Vzz is the tensor's principal value of largest size. A coupling is the size of eQVzz/h, for the isotope's tabulated quadrupole moment Q (Stone, IAEA, INDC(NDS)-0833, 2021). A site's number counts its element's sites in the structure's order.", "The remaining notes are on the crystal's structure and ground state.", "The gap of a halide in r²SCAN+rVV10 is typically 25 to 35% too narrow, by our tests."], "values": {"sites": {"Rb1": {"Vzz_1e21_V_per_m2": -0.44, "asymmetry": 0.0, "isotope": "87Rb", "quadrupole_coupling_size_MHz": 1.42, "highest_NQR_line_MHz": 0.711}, "Rb2": {"Vzz_1e21_V_per_m2": 1.57, "asymmetry": 0.0, "isotope": "87Rb", "quadrupole_coupling_size_MHz": 5.07, "highest_NQR_line_MHz": 2.53}, "Ba": {"Vzz_1e21_V_per_m2": -11.6, "asymmetry": 0.0, "isotope": "137Ba", "quadrupole_coupling_size_MHz": 66.1, "highest_NQR_line_MHz": 33.0}, "Mg": {"Vzz_1e21_V_per_m2": 0.077, "asymmetry": 0.0, "isotope": "25Mg", "quadrupole_coupling_size_MHz": 0.368, "highest_NQR_line_MHz": 0.111}, "Cl1": {"Vzz_1e21_V_per_m2": 7.85, "asymmetry": 0.06, "Vzz_axis": "towards a neighbouring Mg", "isotope": "35Cl", "quadrupole_coupling_size_MHz": 15.5, "highest_NQR_line_MHz": 7.76}, "Cl2": {"Vzz_1e21_V_per_m2": 4.47, "asymmetry": 0.36, "Vzz_axis": "towards a neighbouring Mg", "isotope": "35Cl", "quadrupole_coupling_size_MHz": 8.83, "highest_NQR_line_MHz": 4.51}}}, "structure": {"cell": {"a": 7.229, "c": 9.786}, "sites": [["Rb", "1a", 0, 0, 0], ["Rb", "2d", "1/3", "2/3", 0.2698], ["Ba", "1b", 0, 0, 0.5], ["Mg", "2d", "1/3", "2/3", 0.8499], ["Cl", "3e", 0.5, 0, 0], ["Cl", "6i", 0.1729, 0.8271, 0.7075]], "relaxed_in": "r²SCAN+rVV10", "starting_structure": "a calculated one from the Alexandria database"}, "ground_state": {"method": "r²SCAN+rVV10", "program": "dft", "energy_above_hull_meV_per_atom": 67, "magnetic_order": "none"}, "notes_on_the_results": {"notes": ["By Löwdin's projections, Cl1's p orbital along the axis of Vzz holds 1.88 electrons, and the two across it 1.96 each on average; Cl2's p orbital along the axis of Vzz holds 1.84 electrons, and the two across it 1.93 each on average. These counts move charge from anions to cations, so they compare only between sites with like neighbours, and to about 0.03 electron. In our tests an imbalance of under 0.2 electron followed the gradient poorly."]}, "run_times": {"this_property": ["r²SCAN+rVV10 single point with electric field gradients (15 atoms, 100 k-points): 36 s on 4 vCPUs (Intel Xeon).", "r²SCAN+rVV10 single point (15 atoms, 100 k-points): 41 s on 4 vCPUs (Intel Xeon).", "Together these used 5.1 vCPU-minutes."]}}